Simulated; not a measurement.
{"formula": "BiZnInS4", "space_group": "Imma", "property": "orbital make-up of the electronic states", "method": {"name": "r²SCAN, with Löwdin's projections of the states", "program": "our DFT code", "known_error": "In our tests on 61 crystals, our DFT code and VASP agreed within 0.05 eV on a centre and 1 point on a share nine times in ten, but another choice of orbitals often changes a share by 10 to 60% of itself, and typically moves a centre by 0.1 eV, or by 0.3 for an early metal's d and 0.7 for a metal's p."}, "notes": ["Our DFT code projects the states on free atoms' orbitals, made orthogonal by Löwdin's method, and our own script averages over energy, so counts and shares are approximate.", "A shell's centre is the mean energy of the middle 80% of its filled states, over all its element's atoms, and its marks are the means around their 10% and 90% points. Its count includes its share of the bonds, so a formally empty shell has one too.", "In our tests against measurement (in arXiv:1505.05245 and arXiv:2007.11150), r²SCAN put the d states of Zn and Cd 1.6 to 3.2 eV too high.", "Energies are from the valence-band top, and states are counted down to −17 eV. A shell may have gaps between its marks, so its centre is a mean and needn't be a level. Weight in a distant band can pull a mark far out, and the centre too.", "The shares of the highest filled and the lowest empty state are means over any states that are degenerate with them. Those within 0.3 eV can differ, since a flatter band nearby can outweigh that state.", "These states are calculated without spin–orbit coupling, which would split Bi 6p and In 5p."], "caution": "Some of these results are doubtful; see the notes after them.", "values": {"filled_shells": {"Bi 6s": {"electrons_per_atom": 2.0, "centre_eV": -9.68, "lower_mark_eV": -13.9, "upper_mark_eV": -1.3}, "Bi 6p": {"electrons_per_atom": 2.1, "centre_eV": null, "lower_mark_eV": null, "upper_mark_eV": -2.1}, "Zn 3d": {"electrons_per_atom": 10.0, "centre_eV": -6.76, "lower_mark_eV": -6.9, "upper_mark_eV": -6.2}, "In 5s": {"electrons_per_atom": 0.9, "centre_eV": -6.43, "lower_mark_eV": -13.3, "upper_mark_eV": -3.9}, "In 5p": {"electrons_per_atom": 1.5, "centre_eV": null, "lower_mark_eV": null, "upper_mark_eV": -2.1}, "S 3p": {"electrons_per_atom": 4.8, "centre_eV": -2.6, "lower_mark_eV": -5.4, "upper_mark_eV": -0.8}}, "shares_within_0.3_eV_of_the_valence_band_top_percent": {"S 3p": 82, "Bi 6s": 14, "Zn 3d": 1, "the rest": 2}, "shares_within_0.3_eV_of_the_conduction_band_bottom_percent": {"In 5s": 35, "S 3p": 20, "Bi 6p": 1, "In 5p": 1, "the rest": 42}, "shares_of_the_highest_filled_state_percent": {"S 3p": 84, "Bi 6s": 14, "In 5p": 1, "the rest": 1}, "shares_of_the_lowest_empty_state_percent": {"In 5s": 38, "S 3p": 18, "Bi 6s": 1, "the rest": 43}}, "structure": {"cell": {"a": 7.667, "b": 7.771, "c": 10.941}, "sites": [["Bi", "4c", 0.25, 0.25, 0.25], ["Zn", "4e", 0, 0.25, 0.6277], ["In", "4a", 0, 0, 0], ["S", "8h", 0, 0.0084, 0.7586], ["S", "8i", 0.2382, 0.25, 0.9949]], "relaxed_in": "r²SCAN", "starting_structure": "a calculated one from the Alexandria database"}, "ground_state": {"method": "r²SCAN", "program": "our DFT code", "energy_above_hull_meV_per_atom": 71, "magnetic_order": "none"}, "notes_on_the_results": {"notes": ["Part of Bi 6p lies far down, among the s bands, which pull its lower mark down to −12.7 eV, and can pull its centre too, which comes out at −4.64 eV, so neither is given as a value.", "Part of In 5p lies far down, among the s bands, which pull its lower mark down to −13.4 eV, and can pull its centre too, which comes out at −6.82 eV, so neither is given as a value.", "The rest of the states lies in shells that aren't named, such as most elements' outer s, or in no orbital, as between the atoms. At the conduction-band bottom it is so large that the named shells are a poor description. Most metals' empty p shells aren't projected on, so their neighbours' counts and shares take in part of that weight.", "The remaining notes are on the crystal's structure and ground state.", "Spin–orbit coupling narrows the gap in r²SCAN little, if at all. In our tests on such compounds of Pb, Bi or Po, that gap was typically 20 to 30% narrower than HSE06's, which may itself be too wide."]}, "run_times": {"this_property": ["Our DFT code, r²SCAN single point with density of states (14 atoms, 6×6×6 k-mesh, 10×10×10 k-mesh for the density of states): 31 s on 16 vCPUs (AMD EPYC)."]}}